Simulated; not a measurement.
{"property": "capture of carriers at a defect's level", "host": "zinc-blende AlAs", "formula": "AlAs", "space_group": "F-43m", "defect": "Ge on a site of Al", "symbol": "Ge_Al", "level": "(+1/0)", "series": ["Capture at the levels of Ge_Al in zinc-blende AlAs", "Capture at the (+1/0) level of Ge_Al in zinc-blende AlAs, alone and with a neighbouring defect", "Capture at the (+1/0) level of defects on a site of Al in zinc-blende AlAs", "Capture at the (+1/0) level of Ge on a cation's site, in several hosts"], "method": "Every value is calculated by DFT, and not measured, in our plane-wave PAW DFT code. Each is under its method's name: the screened hybrid HSE06; DD-r²SCAN, which is r²SCAN with a share of 1/ε∞ = 0.121 of unscreened exact exchange; the middle-range hybrid HISS; or plain r²SCAN, whose gap is too narrow. The cell has 216 sites, on r²SCAN's lattice, with a shifted 2×2×2 k-mesh and smooth cutoffs centred on 300 eV (HSE06 and HISS) and 360 eV (DD-r²SCAN and r²SCAN). The defect's runs and the band edges take large frozen cores for As. Each charge's start came from a search of many sites, shapes and spins in r²SCAN and HSE06. HSE06 relaxed those starts. To find two states that a downhill path joins, one charge's structure is then given the other charge and relaxed. Each method relaxed both states at those spins, and followed each along the line through the minima, with closed shells kept unpolarised. Lower electronic states were searched for at both minima's structures, and not at the other points. The points take a looser SCF tolerance than the default, which moved a test's energy by under 0.2 meV. Where the carrier leaves its orbital on the defect, the difference of the two curves is extended as a straight line. Levels have Kumagai and Oba's correction (Phys. Rev. B 89, 195205), and count from that method's own band edges. The ions beyond the cell are added, as a second vibration that a point charge displaces, to the relaxation energies, Huang–Rhys factors, light, barriers and cross-sections. Cross-sections follow Alkauskas, Yan and Van de Walle (Phys. Rev. B 90, 075202), on each method's anharmonic curves. All take HSE06's electron–phonon coupling with the bands within 26 meV of the edge, uncorrected for the cell's charge, and a point charge's Sommerfeld factor at HSE06's harmonic mean mass. That analysis is by our own code. There is no spin–orbit coupling, dispersion term, vibrational entropy or narrowing of the gap by vibrations.", "lab_check": {"result": "This kind missed most of the marks that were set before it was compared with measurements. Only its levels passed. The figures are HSE06's, mostly for Si, Ge and GaN, and no gate oxide or silicon nitride was checked.", "levels": "Passed in HSE06 and DD-r²SCAN, and missed in the other two. 55 of 57 were found, and missed by 0.13 eV on average (10% of the gap), and by up to 0.67. DD-r²SCAN's missed by 0.13, HISS's by 0.18 and r²SCAN's by 0.28. Differences within a host missed by 0.14 eV, which is 90% of their mean size, though those over 0.2 eV had the right sign in 93% of pairs. The only three in oxides (Ga₂O₃ and ZnO) were all about 0.4 eV too shallow (34 to 71% of their depth). HSE06's gaps of GaN and AlN are 8% too narrow, and the other hybrids' 5 to 16% too wide. Oxides' gaps may be further off.", "relaxation_energies": "Missed. 20 were too large by 0.17 eV on average (53% of the measured mean), as an offset and not a factor, and the other hybrids' were larger still. In GaN about 0.07 eV of that comes from how the measured ones are defined. Changes within a host were good to 28%, and those over 0.1 eV had the right sign in 96% of pairs. Ten phonon energies were 37% too low, largely as they leave out the ions beyond the cell.", "light": "Missed. All 16 energies were too low, by 0.45 eV on average (17%; DD-r²SCAN's missed by 12% and HISS's by 11%) and by up to 1.3 in ZnO, though changes over 0.2 eV within a host all had the right sign. Ten widths in GaN were within 11% on average, but their order was unreliable.", "cross_sections": "Missed badly. 30 of 44 got a value. The 16 that release under three times their relaxation energy were off by a median factor of 10, and by up to 10⁵. The other 14 were off by a median factor of about 6,000, and by up to 10¹⁰ or more, nearly all too low, as were all 7 at attractive centres.", "barriers": "Missed. The cross-sections' own had a value for only 11, which missed by 0.02 eV on average, or as much as their size. Of the 16 classical barriers on the curves, 8 were under 0.1 eV, and the rest were 0.12 to 2.3 eV. So a high barrier or a small cross-section here doesn't show that the real capture is slow."}, "known_error": "A random sample, of 69 levels of 25 defects, was repeated in HSE06 in a cell about twice as large, at one k-point. In gaps over 2 eV the levels moved by 0.3% of the gap on average, the relaxation energies by 1.5% of their mean and the barriers by 5% of theirs. In narrower gaps those were 1.3%, 7% and 27%, the last mostly in a few cases. Cross-sections typically moved under twofold, but at worst by over 10⁵ (in Ge). By the later, fuller set of those repeats, about one in nine distances between the minima, and one in seven Huang–Rhys factors, moved by 10% or more. Searching 26 crossings in all coordinates changed their barriers by about 20% of their mean, and lowered 5 by over 0.1 eV. In a small cell, VASP's HSE06 repeated 172 sums of the two relaxation energies to 0.3% of their mean in the wider gaps, and to 0.5% in the narrower. In one more it ended in another electronic state, and was 55% higher. A barrier that rests on an extended curve is rough. Searching 47 defects again, with three times the random moves, found a state that was over 0.1 eV lower at 5 of their 154 stable charges (3%), all in oxides.", "definitions": "Q is the mass-weighted distance along the straight line from the higher charge's minimum (x = 0) to the lower's (x = 1). A charge's relaxation energy is its energy at the other's structure above its own minimum. Its phonon energy is from the cell's curvature along Q about that minimum, and its Huang–Rhys factor counts the phonons in its relaxation. A barrier on the curves is the least classical energy at which the two states meet, with the carrier at its band's edge. Tunnelling or a crossing off the line can make a real activation energy far lower, and a repulsive centre's field adds to it. Marcus's is (released − λ)²/4λ, for the mean relaxation energy λ, where the two are within twofold. A capture is inverted if it releases more than the final charge's relaxation energy. Light's energies are vertical ones, between the level and that band's edge. They're given where they lie in the gap and both charges keep the carrier on the defect, and don't show that it glows. A width is at half height, for a Gaussian. It takes one vibration along the line for all those in the cell, and so is narrower than they would give wherever soft and stiff ones both take part. A cross-section is for direct capture by many phonons alone, into one final structure, and is the coefficient over √(3kT/m), with the density-of-states mass. It leaves out capture through excited or hydrogen-like states, other vibrations, Auger capture and light, so a real one can be far larger. The carrier is taken to be in its band, though many oxides trap holes by themselves. A host's atom between the sites, with an empty site beside it, has sometimes just swung aside by about 1 Å, with its bonds whole. A small v is a vacancy.", "band_gap_eV": {"HSE06": 2.08, "DD-r²SCAN": 2.35, "HISS": 2.38, "r²SCAN": 1.81}, "level_above_valence_band_eV": {"HSE06": 1.87, "DD-r²SCAN": 1.94, "HISS": 2.15, "r²SCAN": 1.57}, "distance_between_the_minima_u½Å": {"HSE06": 1.69, "DD-r²SCAN": 1.79, "HISS": 1.79, "r²SCAN": 1.68}, "longest_move_of_an_atom_Å": {"HSE06": 0.08, "DD-r²SCAN": 0.09, "HISS": 0.09, "r²SCAN": 0.08}, "part_of_each_relaxation_energy_from_ions_beyond_the_cell_eV": 0.03, "states": [{"charge": 1, "net_spin_μB": 0, "structure_in_HSE06": "One Ge lies on a 4-fold site of Al, with 4 As at 2.46 Å.", "relaxation_energy_eV": {"HSE06": 0.22, "DD-r²SCAN": 0.24, "HISS": 0.25, "r²SCAN": 0.21}, "phonon_energy_meV": {"HSE06": 24, "DD-r²SCAN": 24, "HISS": 25, "r²SCAN": 24}, "Huang_Rhys_factor": {"HSE06": 8.5, "DD-r²SCAN": 9.3, "HISS": 9.4, "r²SCAN": 8.3}}, {"charge": 0, "net_spin_μB": 1, "structure_in_HSE06": "One Ge lies on a 4-fold site of Al, with 4 As at 2.54 Å.", "relaxation_energy_eV": {"HSE06": 0.19, "DD-r²SCAN": 0.22, "HISS": 0.22, "r²SCAN": 0.19}, "phonon_energy_meV": {"HSE06": 22, "DD-r²SCAN": 22, "HISS": 22, "r²SCAN": 22}, "Huang_Rhys_factor": {"HSE06": 8.1, "DD-r²SCAN": 9.2, "HISS": 9.0, "r²SCAN": 7.7}}], "electron_capture": {"reaction": "Ge_Al(+1) + e⁻ → Ge_Al(0)", "centre": "attractive", "energy_released_eV": {"HSE06": 0.22, "DD-r²SCAN": 0.41, "HISS": 0.22, "r²SCAN": 0.24}, "barrier_rests_on_an_extended_curve_in": "HSE06, DD-r²SCAN and r²SCAN", "barrier_on_the_curves_eV": {"HSE06": 0.0, "DD-r²SCAN": 0.05, "HISS": 0.0, "r²SCAN": 0.0}, "Marcus's_barrier_eV": {"HSE06": 0.0, "DD-r²SCAN": 0.03, "HISS": 0.0, "r²SCAN": 0.0}, "emitted_light_eV": {"DD-r²SCAN": 0.19, "r²SCAN": 0.05}, "absorbed_light_that_frees_the_carrier_eV": {"HSE06": 0.43, "DD-r²SCAN": 0.65, "HISS": 0.47, "r²SCAN": 0.45}, "doubts_on_the_cross_section": "The coupling along the line is very weak, as it is where symmetry forbids it, so other vibrations, or a band just past the edge, may carry the capture. An attractive centre often captures much faster through its hydrogen-like states.", "direct_multiphonon_cross_section_at_300_K_cm²": {"HSE06": 5.9e-19, "DD-r²SCAN": 2.2e-19, "HISS": 6.1e-19, "r²SCAN": 6e-19}, "its_range_among_the_hybrids_in_decades": 0.4, "in_HSE06": {"coupling_eV_per_u½Å": 0.0, "coupling_taken_at": "Ge_Al(0)", "Sommerfeld_factor_at_300_K": 8.8, "coefficient_at_300_K_cm³_per_s": 1.2e-11, "cross_section_cm²": {"150 K": 1.4e-18, "450 K": 3.4e-19}, "its_activation_energy_near_300_K_eV": -0.03}}, "hole_capture": {"reaction": "Ge_Al(0) + h⁺ → Ge_Al(+1)", "centre": "neutral", "energy_released_eV": {"HSE06": 1.87, "DD-r²SCAN": 1.94, "HISS": 2.15, "r²SCAN": 1.57}, "barrier_on_the_curves_eV": {"HSE06": "over 2.5", "DD-r²SCAN": "over 2.5", "HISS": "over 2.5"}, "Marcus's_barrier_eV": {"HSE06": "over 2.5", "DD-r²SCAN": "over 2.5", "HISS": "over 2.5", "r²SCAN": 2.37}, "emitted_light_eV": {"HSE06": 1.65, "DD-r²SCAN": 1.7, "HISS": 1.91, "r²SCAN": 1.36}, "its_width_at_0_K_eV": {"HSE06": 0.18, "DD-r²SCAN": 0.19, "HISS": 0.19, "r²SCAN": 0.18}, "absorbed_light_that_frees_the_carrier_eV": {"HSE06": 2.06, "DD-r²SCAN": 2.16, "HISS": 2.37, "r²SCAN": 1.76}, "doubts_on_the_cross_section": "In HSE06 the capture releases over three times its relaxation energy, where one vibration gives far too little, and other routes usually take over. The coupling along the line is very weak, as it is where symmetry forbids it, so other vibrations, or a band just past the edge, may carry the capture.", "direct_multiphonon_cross_section_at_300_K_cm²": {"HSE06": "under 1e-24", "DD-r²SCAN": "under 1e-24", "HISS": "under 1e-24", "r²SCAN": "under 1e-24"}, "in_HSE06": {"coupling_eV_per_u½Å": 0.0001, "coupling_taken_at": "Ge_Al(+1)", "Sommerfeld_factor_at_300_K": 1.0}}, "agreement_between_methods": {"the_level_lies": {"in the gap's upper half": "HSE06, DD-r²SCAN, HISS and r²SCAN"}, "the_lower_barrier_on_the_curves_is": {"the electron's": "HSE06, DD-r²SCAN, HISS and r²SCAN"}, "the_electron's_capture_is": {"inverted": "HSE06, DD-r²SCAN, HISS and r²SCAN"}, "the_hole's_capture_is": {"inverted": "HSE06, DD-r²SCAN, HISS and r²SCAN"}, "range_of_λ_among_the_hybrids_as_percent_of_its_mean": 12}, "atoms_in_HSE06": {"orbital_that_takes_the_carrier": "By Löwdin's projections at x = 0.5 and one k-point, which can make like atoms differ, it has 23% on Ge1 (mostly s), 10% on As4 (mostly p), 10% on As3 (mostly p), 10% on As2 (mostly p) and 10% on As1 (mostly p), and 6% on the half of the atoms that is furthest from the defect.", "bonds_and_near_distances_that_change_most_Å_from_+1_to_0": ["As3–Ge1 2.457 → 2.537", "As4–Ge1 2.457 → 2.537", "As2–Ge1 2.457 → 2.537", "As1–Ge1 2.457 → 2.536", "Al2–As4 2.492 → 2.452", "Al1–As3 2.492 → 2.452"], "columns": "atom | place at x = 0, in Å from the defect's middle | move to x = 1, in Å | moments at x = 0 and 1, in μB | Bader charges likewise", "nearest_atoms": ["Ge1 | 0.00 0.00 0.00 | 0.00 0.00 0.00 | 0.00 0.14 | 0.59 0.53", "As1 | 1.42 -1.42 -1.42 | 0.04 -0.04 -0.04 | 0.00 0.11 | -1.56 -1.68", "As2 | -1.42 -1.42 1.42 | -0.05 -0.05 0.04 | 0.00 0.11 | -1.56 -1.68", "As3 | 1.42 1.42 1.42 | 0.05 0.05 0.05 | 0.00 0.11 | -1.56 -1.68", "As4 | -1.42 1.42 -1.42 | -0.05 0.05 -0.05 | 0.00 0.11 | -1.56 -1.68", "Al1 | 2.85 -0.03 2.85 | 0.00 0.03 0.00 | 0.00 0.01 | 2.07 2.08", "Al2 | 0.03 2.85 -2.85 | -0.03 0.00 0.00 | 0.00 0.01 | 2.07 2.08"]}, "curves_in_HSE06": {"columns": "x | Q in u½Å | the cell's energy in eV above its own minimum, of Ge_Al(+1) | of Ge_Al(0). Brackets mark a point that the curve leaves out, as one charge's electrons are changing their state there or before it, and a dash one that wasn't obtained.", "points": ["-3.30 | -5.60 | 2.626 | –", "-2.49 | -4.23 | 1.421 | –", "-1.69 | -2.86 | 0.619 | –", "-0.85 | -1.44 | 0.149 | (0.468)", "0.00 | 0.00 | 0.000 | 0.166", "0.25 | 0.42 | 0.012 | 0.094", "0.50 | 0.85 | 0.049 | 0.042", "0.75 | 1.27 | 0.108 | 0.011", "1.00 | 1.69 | 0.189 | 0.000", "1.91 | 3.24 | 0.664 | 0.139", "2.90 | 4.91 | 1.467 | 0.594", "3.93 | 6.66 | 2.595 | 1.392", "5.03 | 8.53 | 4.103 | 2.591"]}, "host_crystal": {"primitive_cell_Å": ["2.8394 -2.8394 0.0000", "-2.8394 0.0000 -2.8393", "2.8394 2.8394 0.0000"], "supercell_matrix": [[-3, -6, -3], [-3, 0, 3], [-3, 0, -3]], "nearest_image_Å": 17, "means_over_directions_in_r²SCAN": {"optical_permittivity": 8.26, "static_permittivity": 10.3, "mean_longitudinal_optical_phonon_meV": 49}, "masses_of_one_band_and_valley_in_HSE06": {"electron": {"density_of_states": 0.35, "harmonic_mean": 0.31}, "hole": {"density_of_states": 0.94, "harmonic_mean": 0.25}}}, "run_times": ["HSE06 relaxation and search for lower electronic states in our DFT code, 3 runs (216 atoms): 26 to 35 s each on one H100.", "HSE06 in our DFT code: both charges' relaxations, the points of both curves, and the searches for lower electronic states (216 atoms): 261 s on one H100.", "HSE06 relaxation of the perfect supercell, and band edges in the primitive cell, in our DFT code (216 atoms): 13 s on one H100.", "HSE06 electron–phonon couplings with the band edges in our DFT code (216 atoms): 188 s on one H100.", "DD-r²SCAN in our DFT code: both charges' relaxations, the points of both curves, and the searches for lower electronic states (216 atoms): 555 s on one H100.", "DD-r²SCAN relaxation of the perfect supercell, and band edges in the primitive cell, in our DFT code (216 atoms): 24 s on one H100.", "HISS in our DFT code: both charges' relaxations, the points of both curves, and the searches for lower electronic states (216 atoms): 302 s on one H100.", "HISS relaxation of the perfect supercell, and band edges in the primitive cell, in our DFT code (216 atoms): 28 s on one H100.", "r²SCAN in our DFT code: both charges' relaxations, the points of both curves, and the searches for lower electronic states (216 atoms): 2,372 s on 32 vCPUs (AMD EPYC 9755).", "r²SCAN relaxation of the perfect supercell, and band edges in the primitive cell, in our DFT code (216 atoms): 75 s on 32 vCPUs (Intel Xeon)."]}